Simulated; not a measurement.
{"formula": "NaLiWCl6", "space_group": "P-31c", "property": "effective masses", "method": {"name": "r²SCAN+U without spin–orbit coupling or phonons, as the bare bands' conductivity masses, averaged over each edge's carriers at 300 K", "program": "The DFT code and BoltzTraP2 26.3.1"}, "notes": ["A carrier's mass is the harmonic mean over directions.", "The distance to the next band is the least at one k-point, among the states within 0.1 eV of the edge.", "The masses are averaged over magnetic domains.", "Spin–orbit coupling on its heavy atoms can change the masses markedly.", "The moments are held in their order, which a real crystal may have lost at 300 K. Another order, even of nearly the same energy, can halve or double a heavy mass.", "These masses can depend strongly on the U, and with the same U two codes differed by a quarter in one of our tests. Real carriers in such a crystal may hop as small polarons, which are left out.", "The remaining notes are on the crystal's structure and ground state.", "The gap in r²SCAN+U may be too narrow, but a U on Mo or W can also open a gap in a crystal that is really a metal.", "The magnetic orders were compared without spin–orbit coupling, which is strong on W, and can change which is lowest.", "r²SCAN+U can choose the wrong magnetic order, or give one to a crystal that really has none."], "caution": "Some of these results are doubtful; see the notes after them.", "values": {"electron_mass_mₑ": 5.9, "electron_masses_by_direction_mₑ": {"in the ab plane": 9.1, "along c": 3.5}, "electron_density_of_states_mass_mₑ": 4.7, "effective_density_of_conduction_states_at_300_K_per_cm3": 2.6e+20, "distance_to_the_next_conduction_band_of_its_spin_eV": 0.0, "hole_mass_mₑ": 9.2, "hole_masses_by_direction_mₑ": {"in the ab plane": 7.0, "along c": 25}, "hole_density_of_states_mass_mₑ": 14, "effective_density_of_valence_states_at_300_K_per_cm3": 1.4e+21, "distance_to_the_next_valence_band_of_its_spin_eV": 0.0}, "structure": {"cell": {"a": 6.391, "c": 12.087}, "sites": [["Na", "2b", 0, 0, 0], ["Li", "2c", "1/3", "2/3", 0.25], ["W", "2d", "2/3", "1/3", 0.25], ["Cl", "12i", 0.0186, 0.3661, 0.6358]], "relaxed_in": "r²SCAN+U (U = 3 eV on W)", "starting_structure": "a calculated one from the Alexandria database"}, "ground_state": {"method": "r²SCAN+U", "program": "dft", "energy_above_hull_meV_per_atom": 0, "magnetic_order": "antiferromagnetic", "kind_of_order_is_decided_in_this_method": false}, "notes_on_the_results": {"notes": ["The magnetic cell is twice as large as the crystal's primitive cell. That folds the bands, so the next band can be the same one, brought from another wavevector.", "The remaining notes are on the crystal's structure and ground state.", "The magnetic order is undecided, since the lowest states are too close to rank with confidence.", "The gap depends on the order: in r²SCAN+U and on the same k-points, another state, with a net moment of 2.0 μB per formula unit, has a gap that is 0.25 eV narrower."], "on_the_method": {"known_error": "We have no test on magnets or on bands as narrow as its electrons' and holes', whose masses depend strongly on the functional and the U, and whose real carriers often hop as small polarons."}}, "run_times": {"this_property": ["r²SCAN+U single point with band energies, 9 runs (36 atoms, 54 k-points, spin-polarised): from 54 s (bands at 1 k-point) to 6.7 min (bands at 160 k-points) on 16 vCPUs (Intel Xeon), summing to 33 min.", "BoltzTraP2, band interpolation and Boltzmann transport (36 atoms, 12 bands, 502 irreducible k-points): 11 s on 4 vCPUs (Intel Xeon).", "Together these used 8.7 vCPU-hours."]}}